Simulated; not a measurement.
{"formula": "Hf2Fe2In", "space_group": "Cmmm", "property": "magnetic ground state among collinear orders", "method": {"name": "r²SCAN", "program": "dft", "known_error": "On metals of V to Ni other than oxides and halides in our tests, it told rightly whether a magnet has a net moment or is an antiferromagnet in 82 of 96, made strong magnets' net moments 14% too large on average, and gave moments to 13 of 22 that have no magnetic order. Its competing phases and elements may have used any of our builds. Put on one zero, their energies agreed within 0.13 meV per atom in nine of ten, but about one magnetic run in fifty ended in another state."}, "notes": ["The moments are spins alone, and a site's is that within a sphere whose radius is about 0.4 of its atom's shortest bond.", "The values with spin–orbit coupling rest on a further run, with no atom moved and the spins started along c. All the others leave it out.", "Moments that are too large can reverse the polarisation's sign, as they do in iron.", "r²SCAN puts the magnetic metals Cr, Fe and Co too low in energy beside many of their compounds, so one that has been made can seem unstable, most of all where that element is among its competing phases.", "In our tests r²SCAN made most magnetic metals' net moments too large, a few by over half. A weak moment can be several times too large, and even a large one may not be real."], "caution": "Some of these results are doubtful; see the notes after them.", "values": {"magnetic_order": "ferromagnetic", "kind_of_order_is_decided_in_this_method": false, "net_moment_μB_per_formula_unit": 3.32, "magnetisation_T": 0.44, "site_moments_μB": {"Hf": -0.23, "Fe": 2.14}, "spin_polarisation_at_fermi_level_percent": -2, "with_spin_orbit": {"sizes_of_spin_moments_μB": {"Hf": 0.23, "Fe": 2.13}, "net_spin_moment_μB_per_formula_unit": 3.28}, "without_it_on_the_same_k_points": {"sizes_of_spin_moments_μB": {"Hf": 0.23, "Fe": 2.14}, "net_spin_moment_μB_per_formula_unit": 3.28}, "list_of_orders": [{"order": "parallel spins", "energy_meV_per_magnetic_atom": 0}, {"order": "spins opposed in none of the Fe–Fe pairs at 2.32 Å, none at 3.43 Å and all at 5.56 Å", "energy_meV_per_magnetic_atom": 2.5}, {"order": "spins opposed in 1/4 of the Fe–Fe pairs at 2.32 Å, none at 3.43 Å and all at 5.56 Å", "energy_meV_per_magnetic_atom": 68}, {"order": "spins opposed in half of the Fe–Fe pairs at 2.32 Å, none at 3.43 Å and none at 5.56 Å", "energy_meV_per_magnetic_atom": 106}, {"order": "spins opposed in all of the Fe–Fe pairs at 2.32 Å, none at 3.43 Å and none at 5.56 Å", "energy_meV_per_magnetic_atom": 149}]}, "structure": {"cell": {"a": 3.717, "b": 13.872, "c": 3.432}, "sites": [["Hf", "4i", 0, 0.1364, 0], ["Fe", "4j", 0, 0.2998, 0.5], ["In", "2c", 0.5, 0, 0.5]], "relaxed_in": "r²SCAN", "starting_structure": "a calculated one from the Alexandria database"}, "ground_state": {"method": "r²SCAN", "program": "dft", "energy_above_hull_meV_per_atom": 132}, "notes_on_the_results": {"notes": ["By their coarse meshes of k-points, the list's energies can be several meV off.", "The polarisation is averaged over about 0.1 eV, and is negative since it favours the minority spin.", "Another structure of this formula, one built by analogy with a form of Hf₂Ni₂In, in space group P4/mbm, lies 14 meV per atom below the crystal.", "The magnetic order is undecided, since the lowest states are too close to rank with confidence. One of them has opposed spins and no net moment, and the values are for another.", "This is the lowest state found from 19 collinear starts. The list's distances and energies, per Fe, are from rougher runs with fewer k-points, on the structure relaxed from parallel spins. With the two compared states relaxed and with the full k-points, the best other state lies 1.0 meV per Fe higher. The list leaves out further states, from +110 up."]}}